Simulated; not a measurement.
{"formula": "CdSiAsP", "space_group": "I2_12_12_1", "property": "point defect", "of": {"defect": "As vacancy"}, "method": {"name": "r²SCAN supercell at one k-point, searched from several starting structures in PBEsol, corrected for its size, and set against HSE06's band edges", "program": "VASP 6.6.1, with our DFT code for the band edges and the permittivity, and pydefect 0.10.1 for the correction", "known_error": "Seven anion vacancies' levels were 0.6 eV from measured ones on average; formation energies were 0.5 eV off for Schottky and Frenkel pairs, nearly all in halides, and a like calculation of neutral oxygen vacancies was 0.8 eV off."}, "notes": ["Charges from +3 to −3 were calculated, in a supercell of 48 atoms whose images lie 10.7 Å apart. There, at one mean-value k-point, away from Γ, VASP relaxed 20 defect structures with PBEsol, and then, with r²SCAN, the best at each charge that the defect held. A relaxation stops, often at its first step in the second functional, once it is predicted to gain under 4 meV more in the first or 8 meV in the second, and that gain is counted. One that runs out of steps may have up to 50 meV left. The size correction (after Kumagai and Oba) uses a static permittivity of 12.6 to 13.2 by axis.", "The remaining notes are on the crystal's structure and ground state.", "The gap in r²SCAN is typically 20 to 30% too narrow, by our tests."], "caution": "Some of these results are doubtful; see the notes after them.", "structure": {"cell": {"a": 5.766, "b": 5.846, "c": 10.705}, "sites": [["Cd", "4c", 0, 0.25, 0.1173], ["Si", "4c", 0, 0.25, 0.6208], ["As", "4a", 0.2884, 0, 0.25], ["P", "4b", 0.25, 0.5485, 0]], "relaxed_in": "r²SCAN", "starting_structure": "a calculated one, made by putting other elements into a structure from the Materials Project or the Crystallography Open Database and relaxing it with the learned potential PET-OMat"}, "values": {"host_band_gap_eV": 1.85, "stable_charges": [3, 1, 0, -1], "further_charges_may_be_stable": true, "transition_levels": [{"charges": "+3/+1", "above_valence_band_eV": 0.06, "below_conduction_band_eV": 1.78}, {"charges": "+1/0", "above_valence_band_eV": 0.54, "below_conduction_band_eV": 1.31}, {"charges": "0/-1", "above_valence_band_eV": 0.86, "below_conduction_band_eV": 0.98}], "formation_energy_with_fermi_level_at_valence_band_top_eV": {"+3": 1.58, "+2": 1.66, "+1": 1.71, "0": 2.25, "-1": 3.11, "-2": 5.02, "-3": 7.18}, "formation_energy_with_fermi_level_in_mid_gap_eV": 2.19, "growth_for_these_energies": {"favours_the_defect": "most", "chemical_potentials_from_elements_at_0_K_eV": {"As": -0.39}, "in_equilibrium_with": ["the phases into which the crystal would decompose, in its place", "elemental Si", "solid CdSiP₂ from the Materials Project", "solid Cd₃As₂ from the Materials Project"]}, "opposite_growth": {"chemical_potentials_from_elements_at_0_K_eV": {"As": 0.0}, "in_equilibrium_with": ["the phases into which the crystal would decompose, in its place", "elemental As"], "adds_to_formation_energy_eV": 0.38}, "unpaired_electrons": {"+3": 0, "+1": 0, "0": 1, "-1": 0}, "capture_of_a_carrier": {"charge_before": 0, "captures": "electron", "zero_phonon_line_eV": 0.99, "relaxation_energy_eV": 0.16, "mean_phonon_energy_meV": 39, "huang_rhys_factor": null, "classical_barrier_to_nonradiative_capture_eV": 1.05, "emission_peak_if_radiative_eV": 0.82, "emission_width_at_300_K_eV": 0.23}}, "ground_state": {"method": "r²SCAN", "program": "our DFT code", "energy_above_hull_meV_per_atom": 6, "magnetic_order": "none"}, "notes_on_the_results": {"notes": ["Aligned by the mean electrostatic potential, HSE06's valence-band top lies 0.25 eV below r²SCAN's, and its conduction-band bottom 0.11 eV above r²SCAN's, whose gap is 1.49 eV with the supercell's settings. Unless it is said below, a deep level stays put while those edges move, so its depth changes by that edge's shift.", "The level (+3/+1) takes more than one electron at once, but there the charge +2 lies 0.01 eV higher, so near that a negative U isn't shown.", "At a charge of +3, its 2 nearest Si (at first 2.35 Å away) move about 0.55 Å outwards, and its 2 nearest Cd (at first 2.63 Å away) move about 0.3 Å outwards. At a charge of +1, its 2 nearest Si (at first 2.35 Å away) move about 0.1 Å inwards, and its 2 nearest Cd (at first 2.63 Å away) move about 0.05 Å outwards. At a charge of 0, with one unpaired electron and 50% of the atoms' spin on two Si and two P, one Cd atom nearby moves 1.3 Å towards the site, and then has 2 P at 2.85 to 2.92 Å, 2 Si at 2.86 to 2.97 Å, 1 As at 3.22 Å and 1 Cd at 3.40 Å. At a charge of −1, its 2 nearest Si (at first 2.35 Å away) move about 0.15 Å inwards, and its 2 nearest Cd (at first 2.63 Å away) move about 0.75 Å inwards.", "These energies put the crystal 6 meV per atom above its competing phases of other formulas, which is within the functional's error, so it is taken as level with them, which narrows the chemical potentials' range or fixes them.", "At a charge of 0 the defect can capture an electron from the conduction-band bottom, which frees 0.99 eV. The atoms then move, by 13.1 amu^½ Å in mass-weighted distance, and give 0.16 eV to phonons, so the emission peaks at 0.82 eV. Of that relaxation, 0.04 eV is the correction for the cell's size, mostly for the ions' polarisation beyond it. The motion and its forces are only those within the cell. By the forces that set off that motion, the phonons' mean energy is 39 meV, and so the Huang–Rhys factor is 4.1. That makes the band 0.19 eV wide at half its height in the cold, and 0.23 eV at 300 K. The two states' parabolas cross 1.0 eV up, which is the classical barrier to capture without light. Any error in HSE06's gap passes into these energies. Stiff modes rule the phonons' mean energy, and far softer ones the atoms' motion, so that Huang–Rhys factor can't be trusted. In our tests in GaN, this method's emission peaks were 0.15 to 0.9 eV too low.", "That near the valence-band top, and at so high a charge, (+3/+1) may not lie in the gap at all, given the error of the correction for the cell's size.", "The size correction reaches 1.6 eV, so the energy at a charge of −3 is less sure. The level (+3/+1) lies inside r²SCAN's own valence band, and would leave the gap if it moved with that edge to HSE06's. Only the nearest neighbours are listed, so longer bonds may be left out."]}, "run_times": {"this_property": ["Our DFT code, r²SCAN single point (8 atoms, 72 k-points): 8 s on 4 vCPUs (AMD EPYC).", "Our DFT code, HSE06 single point with band energies (8 atoms, 75 k-points, bands at 5 k-points): 75 s on 16 vCPUs (AMD EPYC).", "Our DFT code, r²SCAN single point with band energies (8 atoms, 5×5×5 k-mesh, bands at 4 k-points): 13 s on 4 vCPUs (AMD EPYC).", "Our DFT code, r²SCAN DFPT Γ-point phonons, permittivity and Born charges with their ground state (8 atoms, 128 k-points, further k-points of its own for the field's response): 43 s on 16 vCPUs (AMD EPYC).", "pydefect, finite-size charge corrections, 25 runs: 2 to 4 s each on 4 vCPUs (AMD EPYC), summing to 73 s.", "Its runs, timed or not, include those on the perfect crystal, and any on an element, but not those behind its hull of competing phases."]}}